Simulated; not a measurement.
{"material": "amorphous SiO₂/largely crystalline HfO₂ with an oxide layer of 75% Sr and 25% Zr", "family": "dipole layers between amorphous silica and largely crystalline hafnia", "design": {"dopant": "Sr", "codopant": "Zr", "share": 25}, "added_cations_1e14_per_cm2": {"Sr": 5.44, "Zr": 1.81}, "method": "Learned potentials made this structure. NEP89 quenched the two films, and PET-MAD relaxed them, and then, with every mass set to 25 u, melted the middle of the stack at 5000 K, held it at 3200 K for 4.5 ps, cooled it to 1400 K in 9 ps and then to 100 K, and relaxed it. r²SCAN at 500 eV (PAW, Γ point, dipole correction) then relaxed it for up to 12 steps, towards 0.12 eV/Å. Atoms tagged 0 stayed where the potentials put them, and those tagged 2 moved as one body. The undoped stacks' and crystalline oxides' values were calculated beforehand in the DFT code, with the same PAW files. A threshold shift is the vacuum step of a blank, which is the same stack with a layer of HfO₂, less this stack's.", "check_against_measurements": "This method missed its check: for six elements, differences between mean shifts were 0.32 V off, where 0.25 was allowed and predicting no change gives 0.44. That supports a large change's direction, and not its size. The other quantities are unchecked. Measured with Sr alone, in other stacks: the most negative of five caps of unknown dose (Kirsch et al., Applied Physics Letters, 2008), whose shifts were 0.25 to 0.6 V in size (Sivasubramani et al., VLSI Symposium 2007). No measured shift was compared for Zr.", "limits": "There is no silicon channel, gate metal or fixed charge, and the layer was put at the interface by hand. The potentials have no explicit long-range electrostatics. PET-MAD's energies favour large dipoles more than r²SCAN's do, so it probably exaggerates differences between layers. The slab's free faces can set its gap. The melt's height is fixed by an assumed volume for each oxide, which the added thickness mostly repeats.", "note": "This is one small glass. Its step scatters from glass to glass by 0.6 to 1.2 V, depending on the layer, so only the mean of many is a prediction. A state's shares are as the DFT code divides it among the atoms, and another division would give other shares.", "zero_of_the_shifts": "The blank only adds HfO₂ to HfO₂, which should shift nothing, yet its vacuum step lies 0.26 ± 0.05 V from that of the stack with no layer, for an unknown cause. So the zero of these shifts is unsure by about that much, and those from the blank were mostly more negative than the measured ones.", "threshold_shift_of_all_cells_V": {"mean": -1.057, "standard_error": 0.075, "cells": 128, "mean_from_the_stack_with_no_layer": -0.793}, "r2SCAN": {"vacuum_step_hafnia_less_silica_eV": -1.412, "slab_gap_eV": 3.855, "highest_filled_state_shares": {"O": 0.93, "Si": 0.04, "Hf": 0.01, "Sr": 0.03, "Zr": 0.0}, "lowest_empty_state_shares": {"O": 0.4, "Si": 0.0, "Hf": 0.59, "Sr": 0.0, "Zr": 0.01}, "threshold_shift_V": 0.357, "largest_force_left_eV_per_angstrom": 0.108, "dopants": {"Sr": {"effective_coordination_number": 5.08, "oxygen_bond_angstrom": 2.506, "share_of_its_oxygens_on_Si": 0.42, "share_of_its_oxygens_on_Hf": 0.5}, "Zr": {"effective_coordination_number": 4.49, "oxygen_bond_angstrom": 2.042, "share_of_its_oxygens_on_Si": 0.12, "share_of_its_oxygens_on_Hf": 0.5}}, "Si_O_Si_bridges": 45, "oxygens_on_one_Si": 6, "O_O_bonds": 0}, "structure_from_the_learned_potentials": {"cell_angstrom": [10.5, 10.5, 29.0], "elements": "O Si O O O Si Si Si Si O O Si O O Si O O Si O O O Si O O O O O Si Si Si O O O O O Si O Si O Si O O O Si Si O O O Si Si O O Si O Si O O O O O O Si O O Si O O O O O O Si Hf O O Hf O Hf O Hf O O Hf O Hf O O O O O Hf Hf Hf O O Hf O O O Hf O Hf O Hf O O O O Hf Hf Hf Hf O Hf O O O Hf O O O O O Hf O Hf O O O O Hf O O O O Hf O O O O O Hf O O Sr O O Sr O Zr O Zr O Sr Sr O Sr O O O Sr O", "tags": "000101101000011110101101111000110100010111000001100111101000011001010111222211211122221111112221221122221111221112222112212122111112211121222211111111111111111111", "positions_angstrom": [[9.705, 2.914, 5.167], [5.353, 4.503, 6.578], [2.316, 9.972, 5.691], [6.207, 3.713, 10.5], [0.91, 6.389, 7.507], [9.032, 6.129, 11.952], [4.946, 9.158, 13.194], [0.956, 6.766, 5.908], [1.417, 7.09, 11.521], [6.154, 0.969, 7.773], [7.594, 1.298, 5.605], [10.492, 2.656, 8.317], [0.578, 3.699, 7.222], [7.47, 8.752, 9.86], [4.945, 2.71, 10.872], [2.406, 5.836, 11.833], [2.137, 10.117, 10.16], [9.18, 1.547, 5.943], [5.3, 10.007, 9.88], [6.654, 5.392, 6.198], [1.168, 3.538, 11.558], [2.295, 9.953, 11.79], [1.204, 1.643, 8.695], [1.408, 0.509, 12.579], [9.12, 9.865, 12.39], [5.258, 2.061, 12.276], [9.18, 4.487, 11.823], [7.882, 5.614, 7.204], [3.874, 9.891, 6.228], [2.011, 6.292, 8.693], [8.038, 6.321, 13.182], [6.252, 6.305, 9.752], [5.508, 2.968, 6.06], [1.469, 7.241, 9.902], [10.183, 0.298, 5.594], [0.75, 9.684, 6.157], [4.953, 0.424, 5.525], [7.586, 7.228, 9.472], [9.308, 1.839, 7.542], [2.349, 4.5, 10.937], [10.049, 0.125, 9.972], [3.686, 3.699, 11.229], [0.666, 5.363, 5.085], [6.073, 1.426, 6.207], [3.725, 6.947, 6.39], [9.153, 5.271, 6.359], [5.13, 4.514, 8.199], [2.167, 4.82, 9.367], [10.088, 3.325, 11.198], [10.303, 4.247, 5.9], [4.221, 5.457, 5.933], [9.926, 3.388, 9.612], [0.943, 0.087, 9.152], [7.546, 0.657, 10.758], [6.307, 4.757, 9.273], [3.804, 10.355, 7.792], [9.459, 1.984, 11.833], [2.442, 7.147, 5.454], [4.506, 8.368, 6.153], [0.769, 9.697, 7.79], [0.193, 8.203, 5.691], [6.635, 9.803, 10.761], [6.245, 9.266, 12.208], [7.91, 7.113, 7.854], [4.909, 0.551, 8.742], [4.548, 7.688, 13.573], [7.689, 4.542, 8.425], [4.459, 1.886, 9.566], [3.37, 6.848, 7.987], [3.804, 10.075, 12.376], [8.704, 6.588, 10.435], [9.109, 0.435, 11.265], [0.95, 6.551, 23.477], [0.941, 2.548, 21.908], [0.949, 5.074, 22.093], [4.448, 1.297, 23.489], [7.836, 0.934, 18.135], [5.245, 1.177, 15.588], [2.699, 5.4, 23.909], [0.923, 2.277, 19.642], [2.146, 8.605, 15.731], [5.084, 0.877, 17.549], [6.197, 3.96, 22.383], [6.2, 0.148, 23.915], [0.946, 1.293, 23.488], [7.946, 10.327, 22.094], [6.098, 1.049, 20.044], [2.871, 3.797, 20.242], [9.702, 9.053, 20.247], [2.424, 6.596, 19.466], [6.261, 4.81, 18.107], [4.438, 2.367, 19.748], [7.948, 6.549, 23.479], [4.444, 7.797, 21.901], [0.948, 10.329, 22.087], [9.539, 4.958, 18.721], [2.696, 2.59, 23.863], [7.943, 2.55, 21.903], [6.716, 5.663, 16.352], [9.634, 10.309, 18.102], [6.2, 7.84, 23.856], [7.947, 1.298, 23.487], [4.449, 10.325, 22.1], [2.698, 3.958, 22.387], [9.6, 3.652, 20.301], [2.753, 1.332, 19.502], [0.595, 1.262, 17.917], [7.596, 5.968, 19.097], [6.197, 9.212, 22.384], [9.697, 9.214, 22.373], [6.257, 10.135, 18.606], [2.858, 4.912, 18.42], [8.048, 3.584, 18.141], [4.448, 6.544, 23.484], [2.691, 7.842, 23.854], [9.69, 2.594, 23.865], [7.943, 7.8, 21.894], [0.962, 7.948, 19.838], [4.762, 6.1, 18.659], [9.699, 5.405, 23.907], [4.447, 5.073, 22.094], [0.936, 4.023, 18.457], [9.698, 7.845, 23.844], [4.26, 7.763, 19.71], [4.444, 2.546, 21.904], [2.696, 9.211, 22.379], [9.582, 10.437, 16.181], [9.66, 1.18, 19.914], [9.951, 6.56, 19.834], [6.187, 8.673, 20.218], [8.131, 7.722, 19.818], [9.699, 0.15, 23.905], [6.198, 5.398, 23.907], [7.9, 8.889, 18.226], [4.627, 8.862, 18.11], [7.926, 2.248, 19.787], [2.693, 0.148, 23.908], [4.464, 3.614, 18.071], [7.947, 5.077, 22.092], [0.95, 7.799, 21.89], [6.195, 2.591, 23.858], [9.696, 3.962, 22.388], [6.215, 3.672, 20.136], [2.691, 9.006, 20.251], [8.87, 2.268, 16.156], [0.57, 8.655, 17.99], [10.088, 7.293, 14.955], [2.61, 0.067, 17.278], [3.424, 1.722, 15.384], [0.934, 7.26, 16.4], [2.435, 5.89, 16.705], [8.53, 5.917, 15.219], [5.284, 9.947, 14.617], [7.336, 3.186, 13.005], [0.06, 9.517, 14.112], [0.011, 6.714, 12.187], [2.892, 2.178, 13.209], [8.963, 4.163, 14.728], [9.764, 5.85, 16.984], [6.71, 2.321, 15.117], [4.4, 7.397, 15.847], [1.812, 8.458, 12.224]]}, "structure_after_r2SCAN": {"cell_angstrom": [10.5, 10.5, 29.0], "elements": "O Si O O O Si Si Si Si O O Si O O Si O O Si O O O Si O O O O O Si Si Si O O O O O Si O Si O Si O O O Si Si O O O Si Si O O Si O Si O O O O O O Si O O Si O O O O O O Si Hf O O Hf O Hf O Hf O O Hf O Hf O O O O O Hf Hf Hf O O Hf O O O Hf O Hf O Hf O O O O Hf Hf Hf Hf O Hf O O O Hf O O O O O Hf O Hf O O O O Hf O O O O Hf O O O O O Hf O O Sr O O Sr O Zr O Zr O Sr Sr O Sr O O O Sr O", "tags": "000101101000011110101101111000110100010111000001100111101000011001010111222211211122221111112221221122221111221112222112212122111112211121222211111111111111111111", "positions_angstrom": [[9.705, 2.914, 5.167], [5.353, 4.503, 6.578], [2.316, 9.972, 5.691], [6.163, 3.696, 10.513], [0.91, 6.389, 7.507], [9.06, 6.141, 11.998], [5.111, 8.668, 12.953], [0.956, 6.766, 5.908], [1.44, 7.095, 11.502], [6.154, 0.969, 7.773], [7.594, 1.298, 5.605], [10.492, 2.656, 8.317], [0.578, 3.699, 7.222], [7.547, 8.819, 9.627], [4.908, 2.673, 10.914], [2.48, 5.871, 11.789], [2.201, 10.129, 10.136], [9.18, 1.547, 5.943], [5.366, 10.031, 9.873], [6.654, 5.392, 6.198], [1.144, 3.615, 11.571], [2.492, 9.911, 11.745], [1.204, 1.643, 8.695], [1.829, 0.544, 12.642], [9.376, 9.919, 12.559], [5.206, 2.04, 12.34], [9.129, 4.506, 11.754], [7.882, 5.614, 7.204], [3.874, 9.891, 6.228], [2.011, 6.292, 8.693], [8.175, 6.269, 13.322], [6.287, 6.3, 9.763], [5.508, 2.968, 6.06], [1.454, 7.246, 9.885], [10.183, 0.298, 5.594], [0.75, 9.684, 6.157], [4.953, 0.424, 5.525], [7.606, 7.248, 9.461], [9.308, 1.839, 7.542], [2.358, 4.516, 10.929], [10.102, 0.111, 10.04], [3.648, 3.657, 11.256], [0.666, 5.363, 5.085], [6.073, 1.426, 6.207], [3.725, 6.947, 6.39], [9.153, 5.271, 6.359], [5.13, 4.514, 8.199], [2.172, 4.815, 9.356], [10.082, 3.347, 11.191], [10.303, 4.247, 5.9], [4.221, 5.457, 5.933], [9.926, 3.394, 9.605], [0.968, 0.082, 9.164], [7.619, 0.544, 10.931], [6.305, 4.747, 9.281], [3.804, 10.355, 7.792], [9.511, 2.001, 11.854], [2.442, 7.147, 5.454], [4.506, 8.368, 6.153], [0.769, 9.697, 7.79], [0.193, 8.203, 5.691], [6.72, 9.715, 10.677], [6.414, 8.817, 11.966], [7.91, 7.113, 7.854], [4.909, 0.551, 8.742], [4.705, 7.204, 13.366], [7.689, 4.542, 8.425], [4.445, 1.862, 9.594], [3.37, 6.848, 7.987], [4.021, 9.63, 12.168], [8.674, 6.709, 10.539], [9.209, 0.411, 11.378], [1.338, 6.391, 23.534], [1.33, 2.388, 21.966], [1.338, 4.914, 22.15], [4.836, 1.137, 23.547], [8.277, 0.769, 18.201], [5.517, 0.767, 15.113], [3.088, 5.24, 23.967], [1.344, 2.133, 19.69], [2.534, 8.412, 15.747], [5.728, 0.34, 17.0], [6.585, 3.8, 22.44], [6.588, -0.012, 23.973], [1.334, 1.134, 23.546], [8.334, 10.167, 22.152], [6.386, 0.927, 19.871], [3.227, 3.677, 20.304], [10.084, 8.905, 20.296], [2.78, 6.465, 19.434], [6.638, 4.662, 18.191], [4.81, 2.294, 19.871], [8.336, 6.39, 23.537], [4.832, 7.637, 21.959], [1.336, 10.169, 22.145], [9.922, 4.793, 18.754], [3.085, 2.43, 23.921], [8.331, 2.39, 21.961], [7.069, 5.491, 16.412], [10.071, 10.187, 18.149], [6.588, 7.68, 23.914], [8.335, 1.138, 23.545], [4.837, 10.165, 22.158], [3.086, 3.798, 22.445], [9.974, 3.511, 20.344], [3.207, 1.198, 19.542], [1.089, 1.049, 18.017], [7.995, 5.816, 19.141], [6.586, 9.052, 22.442], [10.085, 9.054, 22.431], [6.661, 9.949, 18.501], [3.24, 4.768, 18.44], [8.408, 3.416, 18.176], [4.836, 6.384, 23.542], [3.08, 7.683, 23.912], [10.078, 2.434, 23.923], [8.332, 7.64, 21.952], [1.342, 7.803, 19.886], [5.136, 5.915, 18.77], [10.087, 5.245, 23.964], [4.835, 4.914, 22.151], [1.332, 3.86, 18.505], [10.086, 7.685, 23.902], [4.642, 7.616, 19.768], [4.832, 2.386, 21.962], [3.084, 9.051, 22.437], [10.003, 10.354, 16.233], [10.072, 1.051, 19.962], [10.342, 6.411, 19.834], [6.584, 8.533, 20.243], [8.514, 7.58, 19.861], [10.087, -0.01, 23.962], [6.586, 5.238, 23.965], [8.311, 8.708, 18.235], [4.963, 8.684, 18.172], [8.321, 2.09, 19.821], [3.081, -0.012, 23.966], [4.86, 3.434, 18.125], [8.335, 4.917, 22.149], [1.338, 7.639, 21.948], [6.583, 2.431, 23.916], [10.084, 3.802, 22.446], [6.619, 3.54, 20.216], [3.071, 8.84, 20.321], [8.945, 2.035, 16.083], [0.945, 8.477, 18.017], [10.452, 7.162, 15.005], [3.089, -0.117, 17.28], [3.701, 1.384, 15.287], [1.309, 7.088, 16.435], [2.815, 5.677, 16.7], [8.876, 5.776, 15.289], [5.522, 9.428, 14.365], [7.331, 3.321, 12.991], [0.429, 9.429, 14.182], [0.076, 6.628, 12.191], [2.828, 2.451, 13.442], [9.212, 4.021, 14.717], [10.159, 5.638, 16.991], [6.966, 2.002, 14.839], [4.76, 7.223, 15.712], [1.768, 8.493, 12.18]]}, "run_times": ["melt and quench of 2 cells with the learned potential PET-MAD, 64 runs (162 atoms): 3,407 to 6,170 s each on 4 vCPUs (AMD EPYC).", "r²SCAN relaxation, 128 runs (162 atoms): 111 to 1,262 s each on 16 vCPUs (AMD EPYC, Intel Xeon).", "HSE06 single point, 4 runs (162 atoms): 439 to 702 s each on 16 vCPUs (AMD EPYC)."]}